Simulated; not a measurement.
{"material": "amorphous Sb₃₁Se₃₅Te₃₄", "nominal_atomic_percent": {"Sb": 31.0, "Se": 35.0, "Te": 34.0}, "how_its_cells_were_made": "A learned potential (a NEP) cooled 6 melts of about 100 atoms (starting temperature 1200 K) at 0.7 to 6.3 K/ps, under 0.3 GPa, and another, PET-MAD, annealed them. VASP, in r²SCAN+rVV10 without spin, then relaxed each glass's atoms and volume at 0 K. The melts were cooled under a load, which was chosen to bring six trial glasses near their measured densities. So fast a quench leaves more disorder than a real glass has, and the composition may really crystallise or unmix.", "cells": 5, "density": {"method": "The volume that VASP's r²SCAN+rVV10 gave after the learned potential's quench.", "known_error": "It was about 4% under the measured density in 32 chalcogenide glasses and films.", "g_per_cm3": 5.53}, "thermal_conductivity": {"method": "Calculated by the harmonic theory of Allen and Feldman, in r²SCAN+rVV10 without spin, by our plane-wave PAW DFT code. That relaxed each cell's atoms again at its volume, to 0.003 eV/Å, and found its force constants by perturbation theory, at 300 eV and Γ. They were interpolated to 4×4×4 wavevectors, with the long-ranged forces of the Born charges. Those forces are left out in cells 1, 4 and 5, where the filled and empty levels at that k-point, which may be a defect's, lie within 0.5 eV, and the levels there are smeared by 0.05 eV. A mode's diffusivity sums its couplings to the others by the heat flux, and we gave that sum's delta function a Gaussian's standard deviation of 0.28 to 0.31 meV, which is four spacings of the lower half of the modes. The modes have Bose–Einstein statistics, and the structure is frozen at every temperature. Anharmonicity, the long free paths of sound waves, any electrons' heat and a film's interfaces are left out.", "known_error": "It usually reads low, and it failed its check on changes. For about 35 chalcogenide glasses and films at room temperature, it gave a median of about 0.75 of the measured value, and 0.6 to 1.15 for eight in ten. Most bulk selenides read about 0.7, as did Ge₂Sb₂Te₅, the best-measured film, while one laboratory's films and two Te-rich glasses mostly read high. It followed the changes among bulk Ge–Ga–Se glasses, but among like tellurides it did worse than assuming none. Other temperatures are unchecked, and many such glasses soften or crystallise below 600 K.", "numerical_tests": "In tests on about ten chalcogenide cells, another k-point moved the value at 300 K by up to 4%, and the recommended 500 eV by about 1% at most. Leaving out the Born charges' forces lowered it by 2 to 6%. VASP's force constants, with our own sum, gave 7% more in one cell. Twice the atoms moved GeSe₂'s by −1 ± 3%.", "cautions": ["Some of these results are doubtful; see the notes after them."], "at_300_k_w_per_m_k": 0.161, "its_standard_error_over_the_cells": 0.004, "by_cell_at_300_k_w_per_m_k": {"1": 0.155, "2": 0.171, "3": 0.165, "4": 0.161, "5": 0.151}, "thermal_diffusivity_at_300_k_mm2_per_s": 0.13, "by_temperature_w_per_m_k": {"100 K": 0.149, "150 K": 0.156, "200 K": 0.159, "250 K": 0.16, "300 K": 0.161, "400 K": 0.161, "500 K": 0.162, "600 K": 0.162}, "notes_on_the_results": {"cautions": ["In cell 4, some interpolated modes away from Γ are imaginary, and are left out."]}}, "minimum_thermal_conductivity": {"method": "Cahill and Pohl's formula, for comparison, with the speeds of sound from Voigt's averages of VASP's r²SCAN+rVV10 elastic constants. For those a learned potential proposed how the ions follow a strain.", "known_error": "It reads high. For about 35 chalcogenides, the value at 300 K was a median 1.3 times the measured one, and 1.1 to 2.1 for eight in ten. Such cells' Young's moduli average about 14% under the measured ones, so the speeds are probably a little low.", "longitudinal_and_transverse_speeds_km_per_s": [2.25, 1.23], "at_300_k_w_per_m_k": 0.25, "at_high_temperature_w_per_m_k": 0.26}, "thermodynamics": {"method": "Our harmonic sums over the same r²SCAN+rVV10 modes of our DFT code, at constant volume.", "known_error": "They weren't checked against measurements. They leave out anharmonicity, expansion, the glass transition and the configurational entropy.", "heat_capacity_j_per_g_k": {"100 K": 0.185, "150 K": 0.207, "200 K": 0.216, "250 K": 0.221, "300 K": 0.223, "400 K": 0.226, "500 K": 0.227, "600 K": 0.228}, "vibrational_entropy_at_300_k_j_per_k_and_mole_of_atoms": 47.9, "zero_point_energy_mev_per_atom": 19.3}, "vibrations": {"method": "Our sums over the same harmonic r²SCAN+rVV10 modes and Allen–Feldman diffusivities of our DFT code, with the cells pooled. A participation ratio is 1 where all atoms share a mode's energy equally.", "known_error": "They weren't checked against measurements. In four cells of various glasses, VASP's wavenumbers agreed within about 5 cm⁻¹ (root mean square). So small a cell describes the lowest band poorly, and overstates a localised mode's participation ratio.", "columns": ["per cent of the modes", "their mean diffusivity in mm²/s", "per cent of the conductivity at 300 K", "their mean participation ratio at Γ", "per cent of the infrared intensity at Γ, by the Born charges of cells 2 and 3"], "by_wavenumber_per_cm": {"0 to 20": [3.4, 0.502, 13.5, 0.41, 1.0], "20 to 40": [11.9, 0.276, 25.9, 0.48, 4.6], "40 to 60": [14.8, 0.189, 22.0, 0.48, 6.5], "60 to 80": [14.0, 0.14, 15.4, 0.45, 9.2], "80 to 100": [11.2, 0.099, 8.6, 0.36, 12.9], "100 to 120": [7.6, 0.069, 4.1, 0.23, 11.7], "120 to 140": [5.9, 0.05, 2.3, 0.16, 12.7], "140 to 160": [7.9, 0.048, 2.9, 0.19, 12.9], "160 to 180": [8.1, 0.042, 2.5, 0.17, 12.8], "180 to 200": [7.2, 0.035, 1.9, 0.14, 8.8], "200 to 220": [6.3, 0.021, 1.0, 0.11, 5.5], "220 to 240": [1.6, 0.006, 0.1, 0.04, 1.3], "240 to 260": [0.1, 0.0, 0.0, 0.02, 0.0]}}, "notes_on_the_results": {"remarks": ["1 of the 6 melts showed Bragg peaks at first, and ended amorphous only when cooled again, faster.", "One melt gave no relaxation. The relaxation stalled."]}, "run_times": ["r²SCAN+rVV10 relaxation, perturbation theory and Allen–Feldman sums in our DFT code, 3 runs (97 to 103 atoms): 909 to 3,391 s each on 16 vCPUs (AMD EPYC).", "r²SCAN+rVV10 relaxation, perturbation theory with a field and Allen–Feldman sums in our DFT code, 2 runs (97 to 103 atoms): 1,137 to 3,465 s each on 16 vCPUs (AMD EPYC)."]}